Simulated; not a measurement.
{"property": "capture of carriers at a defect's level", "host": "Hf₀.₅Zr₀.₅O₂ in hafnia's polar orthorhombic form, with Hf and Zr in alternate (001) planes", "formula": "HfZrO4", "space_group": "Pc", "defect": "Al on a site of Zr next to Mg on a site of Hf", "symbol": "Al_Zr–Mg_Hf", "level": "(0/-1)", "method": "Every value is calculated by DFT, and not measured, in our plane-wave PAW DFT code. Each is under its method's name: the screened hybrid HSE06; DD-r²SCAN, which is r²SCAN with a share of 1/ε∞ = 0.205 of unscreened exact exchange; the middle-range hybrid HISS; or plain r²SCAN, whose gap is too narrow. The cell has 144 sites, on r²SCAN's lattice, with one mean-value k-point and smooth cutoffs centred on 510 eV (HSE06 and HISS) and 540 eV (DD-r²SCAN and r²SCAN). Each charge's start came from a search of many sites, shapes and spins in r²SCAN and HSE06, on an earlier build. HSE06 relaxed those starts. To find two states that a downhill path joins, one charge's structure is then given the other charge and relaxed. Each method relaxed both states at those spins, and followed each along the line through the minima, with closed shells kept unpolarised. Lower electronic states were searched for at both minima's structures, and not at the other points. The points take a looser SCF tolerance than the default, which moved a test's energy by under 0.2 meV. Where the carrier leaves its orbital on the defect, the difference of the two curves is extended as a straight line. Levels have Kumagai and Oba's correction (Phys. Rev. B 89, 195205), and count from that method's own band edges. The ions beyond the cell are added, as a second vibration that a point charge displaces, to the relaxation energies, Huang–Rhys factors, light, barriers and cross-sections. Cross-sections follow Alkauskas, Yan and Van de Walle (Phys. Rev. B 90, 075202), on each method's anharmonic curves. All take HSE06's electron–phonon coupling with the bands within 26 meV of the edge, uncorrected for the cell's charge, and a point charge's Sommerfeld factor at HSE06's harmonic mean mass. That analysis is by our own code. There is no spin–orbit coupling, dispersion term, vibrational entropy or narrowing of the gap by vibrations.", "lab_check": {"result": "This kind missed most of the marks that were set before it was compared with measurements. Only its levels passed. The figures are HSE06's, mostly for Si, Ge and GaN, and no gate oxide or silicon nitride was checked.", "levels": "Passed in HSE06 and DD-r²SCAN, and missed in the other two. 55 of 57 were found, and missed by 0.13 eV on average (10% of the gap), and by up to 0.67. DD-r²SCAN's missed by 0.13, HISS's by 0.18 and r²SCAN's by 0.28. Differences within a host missed by 0.14 eV, which is 90% of their mean size, though those over 0.2 eV had the right sign in 93% of pairs. The only three in oxides (Ga₂O₃ and ZnO) were all about 0.4 eV too shallow (34 to 71% of their depth). HSE06's gaps of GaN and AlN are 8% too narrow, and the other hybrids' 5 to 16% too wide. Oxides' gaps may be further off.", "relaxation_energies": "Missed. 20 were too large by 0.17 eV on average (53% of the measured mean), as an offset and not a factor, and the other hybrids' were larger still. In GaN about 0.07 eV of that comes from how the measured ones are defined. Changes within a host were good to 28%, and those over 0.1 eV had the right sign in 96% of pairs. Ten phonon energies were 37% too low, largely as they leave out the ions beyond the cell.", "light": "Missed. All 16 energies were too low, by 0.45 eV on average (17%; DD-r²SCAN's missed by 12% and HISS's by 11%) and by up to 1.3 in ZnO, though changes over 0.2 eV within a host all had the right sign. Ten widths in GaN were within 11% on average, but their order was unreliable.", "cross_sections": "Missed badly. 30 of 44 got a value. The 16 that release under three times their relaxation energy were off by a median factor of 10, and by up to 10⁵. The other 14 were off by a median factor of about 6,000, and by up to 10¹⁰ or more, nearly all too low, as were all 7 at attractive centres.", "barriers": "Missed. The cross-sections' own had a value for only 11, which missed by 0.02 eV on average, or as much as their size. Of the 16 classical barriers on the curves, 8 were under 0.1 eV, and the rest were 0.12 to 2.3 eV. So a high barrier or a small cross-section here doesn't show that the real capture is slow."}, "known_error": "A random sample, of 69 levels of 25 defects, was repeated in HSE06 in a cell about twice as large, at one k-point. In gaps over 2 eV the levels moved by 0.3% of the gap on average, the relaxation energies by 1.5% of their mean and the barriers by 5% of theirs. In narrower gaps those were 1.3%, 7% and 27%, the last mostly in a few cases. Cross-sections typically moved under twofold, but at worst by over 10⁵ (in Ge). By the later, fuller set of those repeats, about one in nine distances between the minima, and one in seven Huang–Rhys factors, moved by 10% or more. Searching 26 crossings in all coordinates changed their barriers by about 20% of their mean, and lowered 5 by over 0.1 eV. In a small cell, VASP's HSE06 repeated 172 sums of the two relaxation energies to 0.3% of their mean in the wider gaps, and to 0.5% in the narrower. In one more it ended in another electronic state, and was 55% higher. A barrier that rests on an extended curve is rough. Searching 61 defects again, with three times the random moves, found a lower state at 7 of their 183 stable charges (4%).", "definitions": "Q is the mass-weighted distance along the straight line from the higher charge's minimum (x = 0) to the lower's (x = 1). A charge's relaxation energy is its energy at the other's structure above its own minimum. Its phonon energy is from the cell's curvature along Q about that minimum, and its Huang–Rhys factor counts the phonons in its relaxation. A barrier on the curves is the least classical energy at which the two states meet, with the carrier at its band's edge. Tunnelling or a crossing off the line can make a real activation energy far lower, and a repulsive centre's field adds to it. Marcus's is (released − λ)²/4λ, for the mean relaxation energy λ, where the two are within twofold. A capture is inverted if it releases more than the final charge's relaxation energy. Light's energies are vertical ones, between the level and that band's edge. They're given where they lie in the gap and both charges keep the carrier on the defect, and don't show that it glows. A width is at half height, for a Gaussian. It takes one vibration along the line for all those in the cell, and so is narrower than they would give wherever soft and stiff ones both take part. A cross-section is for direct capture by many phonons alone, into one final structure, and is the coefficient over √(3kT/m), with the density-of-states mass. It leaves out capture through excited or hydrogen-like states, other vibrations, Auger capture and light, so a real one can be far larger. The carrier is taken to be in its band, though many oxides trap holes by themselves. A host's atom between the sites, with an empty site beside it, has sometimes just swung aside by about 1 Å, with its bonds whole. A small v is a vacancy.", "notes_with_values_in_HSE06_unless_they_name_another_method": ["In this host HSE06 traps a hole with no defect, about 0.35 eV from its band's edge. So a defect binds one only by as much as its level is deeper than that.", "Some of these results are doubtful; see the notes after them."], "band_gap_eV": {"HSE06": 5.62, "DD-r²SCAN": 6.33, "HISS": 6.49, "r²SCAN": 4.47}, "level_above_valence_band_eV": {"HSE06": 1.82, "DD-r²SCAN": 2.14, "HISS": 2.33, "r²SCAN": 0.98}, "distance_between_the_minima_u½Å": {"HSE06": 3.88, "DD-r²SCAN": 3.9, "HISS": 3.82, "r²SCAN": 3.92}, "longest_move_of_an_atom_Å": {"HSE06": 0.41, "DD-r²SCAN": 0.42, "HISS": 0.41, "r²SCAN": 0.42}, "part_of_each_relaxation_energy_from_ions_beyond_the_cell_eV": 0.29, "states": [{"charge": 0, "net_spin_μB": 1, "structure_in_HSE06": "One O lies between the sites, with 1 O at 1.30 Å and 1 Al at 1.98 Å. One Mg lies on a 7-fold site of Hf, with 6 O at 1.98 to 2.28 Å. One Al lies 0.95 Å from a 7-fold site of Zr, with 5 O at 1.78 to 2.00 Å. A 4-fold site of O is empty, 1.39 Å from the O, 2.45 Å from the Mg and 3.09 Å from the Al.", "relaxation_is_a_rough_one_from_an_extended_curve_in": "r²SCAN", "relaxation_energy_eV": {"HSE06": 1.63, "DD-r²SCAN": 1.68, "HISS": 1.89, "r²SCAN": 1.21}, "phonon_energy_meV": {"HSE06": 33, "DD-r²SCAN": 34, "HISS": 35, "r²SCAN": 30}, "Huang_Rhys_factor": {"HSE06": 44.0, "DD-r²SCAN": 45.0, "HISS": 49.0, "r²SCAN": 35.0}}, {"charge": -1, "net_spin_μB": 0, "structure_in_HSE06": "One O lies between the sites, with 1 O at 1.44 Å, 1 Al at 1.84 Å, 1 Mg at 2.33 Å and 1 Zr at 2.77 Å. One Mg lies on a 7-fold site of Hf, with 7 O at 2.00 to 2.33 Å. One Al lies 0.53 Å from a 7-fold site of Zr, with 4 O at 1.78 to 1.84 Å. A 4-fold site of O is empty, 1.20 Å from the O, 2.38 Å from the Mg and 2.68 Å from the Al.", "relaxation_energy_eV": {"HSE06": 1.8, "DD-r²SCAN": 1.86, "HISS": 1.96, "r²SCAN": 1.63}, "phonon_energy_meV": {"HSE06": 34, "DD-r²SCAN": 34, "HISS": 36, "r²SCAN": 32}, "Huang_Rhys_factor": {"HSE06": 48.0, "DD-r²SCAN": 49.0, "HISS": 50.0, "r²SCAN": 46.0}}], "electron_capture": {"reaction": "Al_Zr–Mg_Hf(0) + e⁻ → Al_Zr–Mg_Hf(-1)", "centre": "neutral", "energy_released_eV": {"HSE06": 3.8, "DD-r²SCAN": 4.19, "HISS": 4.17, "r²SCAN": 3.49}, "Marcus's_barrier_eV": {"HSE06": 0.63, "DD-r²SCAN": 0.83, "HISS": 0.65, "r²SCAN": 0.75}, "emitted_light_eV": {"HSE06": 1.99, "DD-r²SCAN": 2.33, "HISS": 2.21, "r²SCAN": 1.86}, "its_width_at_0_K_eV": {"HSE06": 0.55, "DD-r²SCAN": 0.56, "HISS": 0.58, "r²SCAN": 0.53}, "absorbed_light_that_frees_the_carrier_eV": {"HSE06": 5.42, "DD-r²SCAN": 5.88, "HISS": 6.06}, "direct_multiphonon_cross_section_at_300_K_cm²": {"HSE06": 1.9e-24, "DD-r²SCAN": "under 1e-24", "HISS": "under 1e-24", "r²SCAN": 6.7e-24}, "in_HSE06": {"coupling_eV_per_u½Å": 0.0069, "coupling_taken_at": "Al_Zr–Mg_Hf(-1)", "Sommerfeld_factor_at_300_K": 1.0, "coefficient_at_300_K_cm³_per_s": 1.6e-17, "cross_section_cm²": {"150 K": "under 1e-24", "450 K": 2.1e-23}, "its_activation_energy_near_300_K_eV": 0.13}}, "hole_capture": {"reaction": "Al_Zr–Mg_Hf(-1) + h⁺ → Al_Zr–Mg_Hf(0)", "centre": "attractive", "energy_released_eV": {"HSE06": 1.82, "DD-r²SCAN": 2.14, "HISS": 2.33, "r²SCAN": 0.98}, "barrier_rests_on_an_extended_curve_in": "HSE06, DD-r²SCAN, HISS and r²SCAN", "barrier_on_the_curves_eV": {"HSE06": 0.01, "DD-r²SCAN": 0.06, "HISS": 0.04, "r²SCAN": 0.02}, "Marcus's_barrier_eV": {"HSE06": 0.0, "DD-r²SCAN": 0.02, "HISS": 0.02, "r²SCAN": 0.03}, "emitted_light_eV": {"HSE06": 0.19, "DD-r²SCAN": 0.45, "HISS": 0.43}, "absorbed_light_that_frees_the_carrier_eV": {"HSE06": 3.62, "DD-r²SCAN": 4.0, "HISS": 4.28, "r²SCAN": 2.61}, "doubts_on_the_cross_section": "A value over 1.7e-14 cm² passes what s-wave scattering allows at 300 K, so it only shows that the capture is very fast.", "direct_multiphonon_cross_section_at_300_K_cm²": {"HSE06": 4.4e-14, "DD-r²SCAN": 1.4e-14, "HISS": 1.8e-14, "r²SCAN": 3.7e-14}, "its_range_among_the_hybrids_in_decades": 0.5, "in_HSE06": {"coupling_eV_per_u½Å": 0.011, "coupling_taken_at": "Al_Zr–Mg_Hf(0)", "Sommerfeld_factor_at_300_K": 9.0, "coefficient_at_300_K_cm³_per_s": 3.3e-07, "cross_section_cm²": {"150 K": 8.8e-14, "450 K": 2.8e-14}, "its_activation_energy_near_300_K_eV": -0.03}}, "agreement_between_methods": {"the_level_lies": {"in the gap's lower half": "HSE06, DD-r²SCAN, HISS and r²SCAN"}, "the_lower_barrier_on_the_curves_is": {"the hole's": "HSE06, DD-r²SCAN, HISS and r²SCAN"}, "the_electron's_capture_is": {"inverted": "HSE06, DD-r²SCAN, HISS and r²SCAN"}, "the_hole's_capture_is": {"inverted": "HSE06, DD-r²SCAN and HISS", "not inverted": "r²SCAN"}, "range_of_λ_among_the_hybrids_as_percent_of_its_mean": 12}, "atoms_in_HSE06": {"orbital_that_takes_the_carrier": "By Löwdin's projections at x = 0.5 and one k-point, which can make like atoms differ, it has 43% on O1 (mostly p), 37% on O2 (mostly p) and 6% on O12 (mostly p), and 1% on the half of the atoms that is furthest from the defect.", "bonds_and_near_distances_that_change_most_Å_from_0_to_-1": ["O7–Al1 1.998 → 2.653", "Zr1–O1 3.083 → 2.771", "O1–Mg1 2.629 → 2.328", "O2–Zr2 2.409 → 2.121", "O1–Al1 1.978 → 1.835", "O1–O2 1.304 → 1.444"], "columns": "atom | place at x = 0, in Å from the defect's middle | move to x = 1, in Å | moments at x = 0 and 1, in μB | Bader charges likewise", "nearest_atoms": ["O1 | 0.12 0.11 0.35 | -0.23 -0.14 -0.08 | 0.48 0.00 | -0.45 -0.85", "Mg1 | -1.53 0.24 -1.69 | 0.10 0.05 0.08 | 0.00 0.00 | 1.77 1.77", "Al1 | 1.52 0.76 1.59 | -0.27 -0.22 -0.23 | 0.01 0.00 | 2.58 2.58", "O2 | -0.77 1.04 0.12 | -0.08 0.17 0.02 | 0.41 0.00 | -0.49 -0.80", "O3 | 1.83 1.97 0.32 | -0.01 -0.06 0.05 | 0.01 0.00 | -1.50 -1.51", "O4 | 0.35 1.31 2.82 | 0.03 -0.05 -0.05 | 0.00 0.00 | -1.51 -1.51", "O5 | 2.30 -0.71 2.23 | -0.02 0.04 -0.01 | 0.00 0.00 | -1.51 -1.52", "O6 | -2.33 1.94 -2.34 | 0.00 0.00 0.01 | 0.00 0.00 | -1.41 -1.41", "O7 | 2.86 1.77 2.67 | 0.12 0.14 0.16 | 0.00 0.00 | -1.48 -1.40", "O8 | -0.26 -1.18 -2.59 | 0.01 0.00 -0.03 | 0.00 0.00 | -1.46 -1.45", "O9 | -2.62 -0.85 -0.23 | -0.08 0.06 -0.01 | 0.00 0.00 | -1.42 -1.41", "O10 | -3.00 -0.82 -2.82 | 0.01 0.00 -0.01 | 0.00 0.00 | -1.41 -1.40", "Hf1 | 1.39 -2.14 -1.59 | -0.01 0.01 0.00 | 0.00 0.00 | 2.75 2.75", "O11 | 0.34 1.35 -2.35 | 0.01 0.00 -0.03 | 0.01 0.00 | -1.36 -1.37", "Zr1 | -1.79 -2.18 1.14 | 0.03 0.09 -0.04 | 0.00 0.00 | 2.71 2.71", "O12 | -0.41 -1.23 2.35 | 0.02 -0.05 0.09 | 0.04 0.00 | -1.34 -1.36", "Zr2 | -1.74 3.02 1.08 | 0.04 -0.10 -0.03 | 0.01 0.00 | 2.73 2.74"]}, "curves_in_HSE06": {"columns": "x | Q in u½Å | the cell's energy in eV above its own minimum, of Al_Zr–Mg_Hf(0) | of Al_Zr–Mg_Hf(-1). Brackets mark a point that the curve leaves out, as one charge's electrons are changing their state there or before it, and a dash one that wasn't obtained.", "points": ["-0.79 | -3.08 | 2.691 | 6.040", "-0.65 | -2.51 | 1.478 | 4.549", "-0.48 | -1.86 | 0.664 | 3.379", "-0.30 | -1.16 | 0.217 | 2.514", "0.00 | 0.00 | 0.000 | 1.517", "0.25 | 0.97 | 0.103 | 0.909", "0.50 | 1.94 | 0.377 | 0.439", "0.75 | 2.91 | 0.799 | 0.120", "1.00 | 3.88 | 1.341 | 0.000", "1.28 | 4.95 | (1.887) | 0.173", "1.51 | 5.85 | – | 0.622", "1.75 | 6.77 | – | 1.417", "1.99 | 7.71 | – | 2.610"]}, "host_crystal": {"primitive_cell_Å": ["0.0000 5.0511 0.0000", "-0.0077 0.0000 5.0781", "5.2654 0.0000 -0.0080"], "supercell_matrix": [[-2, 1, -1], [1, -2, -1], [-1, -2, 1]], "nearest_image_Å": 12.5, "means_over_directions_in_r²SCAN": {"optical_permittivity": 4.88, "static_permittivity": 23.6, "mean_longitudinal_optical_phonon_meV": 83}, "masses_of_one_band_and_valley_in_HSE06": {"electron": {"density_of_states": 1.8, "harmonic_mean": 1.8}, "hole": {"density_of_states": 2.5, "harmonic_mean": 1.7}}}, "notes_on_the_results": {"notes_with_values_in_HSE06_unless_they_name_another_method": ["This Al_Zr–Mg_Hf(-1) lies 0.60 eV above the lowest that was found at that charge, and so is metastable. The level between the two charges' lowest states is at 1.22 eV from the valence band's edge."]}, "run_times": ["HSE06 relaxation and search for lower electronic states in our DFT code, 4 runs (144 atoms): 31 to 45 s each on one H100.", "HSE06 in our DFT code: both charges' relaxations, the points of both curves, and the searches for lower electronic states (144 atoms): 227 s on one H100.", "HSE06 relaxation of the perfect supercell, and band edges in the primitive cell, in our DFT code (144 atoms): 24 s on one H200.", "HSE06 electron–phonon couplings with the band edges in our DFT code (144 atoms): 138 s on one H100.", "DD-r²SCAN in our DFT code: both charges' relaxations, the points of both curves, and the searches for lower electronic states (144 atoms): 262 s on one H100.", "DD-r²SCAN relaxation of the perfect supercell, and band edges in the primitive cell, in our DFT code (144 atoms): 24 s on one H200.", "HISS in our DFT code: both charges' relaxations, the points of both curves, and the searches for lower electronic states (144 atoms): 326 s on one H100.", "HISS relaxation of the perfect supercell, and band edges in the primitive cell, in our DFT code (144 atoms): 34 s on one H200.", "r²SCAN in our DFT code: both charges' relaxations, the points of both curves, and the searches for lower electronic states (144 atoms): 1,292 s on 32 vCPUs (AMD EPYC 9755).", "r²SCAN relaxation of the perfect supercell, and band edges in the primitive cell, in our DFT code (144 atoms): 17 s on 32 vCPUs (AMD EPYC)."]}